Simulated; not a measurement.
{"formula": "Hf3NbV8", "space_group": "R3m", "property": "relaxed structure and formation energy", "method": {"name": "r²SCAN", "program": "dft", "known_error": "On magnetic metals in our tests, it missed measured formation enthalpies by 0.08 eV per atom and volumes by 2% on average. Its competing phases and elements may have used any of our builds. Put on one zero, their energies agreed within 0.13 meV per atom in nine of ten, but about one magnetic run in fifty ended in another state."}, "notes": ["A learned potential took the relaxation's first steps, and DFT finished it. No distortion of lower symmetry was looked for, except any that an order of spins or orbitals brings, so the crystal may be unstable against one.", "The values with spin–orbit coupling rest on a further run, with no atom moved and the spins started along c. All the others leave it out.", "The hull is built from a list of measured and predicted phases of these elements, in the same method. Most of those were relaxed by a learned potential and then loosely by DFT, which in a few left the potential's cell as it was.", "In our tests the cohesive energies of 22 transition metals missed by 0.4 eV per atom on average, and a compound carries its elements' errors in proportion.", "The states at the Fermi level are averaged over about 0.1 eV.", "A label such as Hf1 counts that element's sites, in the structure's order.", "The formation energy is relative to hcp Hf, bcc Nb and bcc V.", "r²SCAN can give a metal moments that are too large, or that the real one lacks, and can choose the wrong order."], "caution": "Some of these results are doubtful; see the notes after them.", "structure": {"cell": {"a": 5.151, "c": 25.378}, "sites": [["Hf", "3a", 0, 0, 0], ["Hf", "3a", 0, 0, 0.125], ["Hf", "3a", 0, 0, 0.5028], ["Nb", "3a", 0, 0, 0.6259], ["V", "3a", 0, 0, 0.3136], ["V", "3a", 0, 0, 0.8136], ["V", "9b", 0.1652, 0.8348, 0.8986], ["V", "9b", 0.1682, 0.8318, 0.3947]], "relaxed_in": "r²SCAN", "before_relaxation": {"source": "a calculated one from the Alexandria database", "space_group": "R3m", "cell": {"a": 5.127, "c": 25.365}, "sites": [["Hf", "3a", 0, 0, 0], ["Hf", "3a", 0, 0, 0.1259], ["Hf", "3a", 0, 0, 0.5024], ["Nb", "3a", 0, 0, 0.6262], ["V", "3a", 0, 0, 0.3133], ["V", "3a", 0, 0, 0.8141], ["V", "9b", 0.1657, 0.8343, 0.8983], ["V", "9b", 0.1675, 0.8325, 0.3953]]}}, "values": {"formation_energy_eV_per_atom": 0.021, "energy_above_hull_meV_per_atom": 37, "cohesive_energy_eV_per_atom": 5.22, "band_gap_eV": 0.0, "states_at_fermi_level_per_eV_per_atom": 1.6, "unenhanced_sommerfeld_coefficient_mJ_per_K2_per_mol_of_atoms": 3.78, "density_g_per_cm3": 8.85, "volume_Å3_per_atom": 16.2, "magnetic_order": "ferrimagnetic", "kind_of_order_is_decided_in_this_method": false, "net_moment_μB_per_formula_unit": 2.79, "formation_energy_with_spin_orbit_eV_per_atom": 0.015, "band_gap_with_spin_orbit_eV": 0.0, "states_at_fermi_level_with_spin_orbit_per_eV_per_atom": 1.56, "dimensions_of_bonding": 3, "is_polar": true, "nearest_neighbours_Å": {"V–V": 2.55, "Hf–V": 2.96, "Nb–V": 2.98}, "neighbours": {"Hf1": "12 V (3 at 2.96, 6 at 3.01 and 3 at 3.02 Å), 3 Nb at 3.15 Å and 1 Hf at 3.17 Å", "Hf2": "12 V (3 at 3.03, 6 at 3.04 and 3 at 3.10 Å) and 4 Hf (1 at 3.17 and 3 at 3.18 Å)", "Hf3": "12 V (6 at 3.02, 3 at 3.03 and 3 at 3.13 Å), 1 Nb at 3.12 Å and 3 Hf at 3.18 Å", "Nb": "12 V (3 at 2.98, 6 at 3.00 and 3 at 3.02 Å) and 4 Hf (1 at 3.12 and 3 at 3.15 Å)", "V1": "6 V (3 at 2.55 and 3 at 2.56 Å), 3 Hf at 3.02 Å and 3 Nb at 3.02 Å [icosahedron]", "V2": "6 V (3 at 2.61 and 3 at 2.62 Å) and 6 Hf at 3.03 Å [icosahedron]", "V3": "6 V at 2.55 to 2.61 Å, 4 Hf (1 at 2.96, 2 at 3.02 and 1 at 3.10 Å) and 2 Nb at 3.00 Å [icosahedron]", "V4": "6 V (3 at 2.55, 2 at 2.60 and 1 at 2.62 Å), 1 Nb at 2.98 Å and 5 Hf (2 at 3.01, 2 at 3.04 and 1 at 3.13 Å) [icosahedron]"}, "lowest_mixture_of_other_formulas": [{"formula": "V", "share_of_atoms": 0.5}, {"formula": "NbV2", "space_group": "P6_3/mmc", "share_of_atoms": 0.25, "formation_energy_eV_per_atom": -0.063, "structure_is_by_analogy": true}, {"formula": "Hf", "share_of_atoms": 0.25}], "energy_above_that_mixture_meV_per_atom": 37}, "notes_on_the_results": {"notes": ["Another structure of this formula, one from Alexandria in space group P3m1, lies 14 meV per atom below the crystal. That structure has a formation energy of 0.007 eV per atom and 16.0 Å³ per atom, and is listed with 12 atoms in its primitive cell. On its own mesh of k-points, that structure's gap is zero in r²SCAN.", "The magnetic order is undecided, since the lowest states are too close to rank with confidence."]}, "run_times": {"relaxation_and_ground_state": ["The learned potential PET-OMat, first guess at the structure, which DFT may not use (12 atoms): 9 s on 4 vCPUs (Intel Xeon).", "r²SCAN single point, 2 runs (12 atoms, spin-polarised): 86 s (196 k-points, light settings) and 6.3 min (49 k-points) on 4 vCPUs (AMD EPYC).", "r²SCAN single point, 9 runs (12 atoms, 196 k-points, spin-polarised, light settings): 60 s to 9.8 min each on 16 vCPUs (AMD EPYC), summing to 42 min.", "r²SCAN relaxation, 4 runs (spin-polarised): from 25 s (12 atoms, 196 k-points, 4 steps) to 91 s (24 atoms, 98 k-points, 8 steps) on 16 vCPUs (AMD EPYC), summing to 4.2 min.", "r²SCAN single point, 8 runs (12 atoms, light settings): from 18 s (196 k-points) to 1.8 min (196 k-points, spin-polarised) on 4 vCPUs (AMD EPYC), summing to 7.5 min.", "r²SCAN single point, 38 runs (spin-polarised): from 25 s to 5.6 min (both of those: 12 atoms, 196 k-points, light settings) on 16 vCPUs (AMD EPYC), summing to 41 min.", "r²SCAN single point with band energies (12 atoms, 512 k-points, bands at 150 k-points, spin-polarised): 59 s on 16 vCPUs (AMD EPYC).", "r²SCAN single point with density of states (12 atoms, 108 k-points, 864-point k-mesh for the density of states, spin-polarised): 24 s on 16 vCPUs (AMD EPYC).", "r²SCAN+SOC single point with density of states (12 atoms, 108 k-points, 864-point k-mesh for the density of states): 79 s on 16 vCPUs (AMD EPYC).", "Together these used 25 vCPU-hours."]}}